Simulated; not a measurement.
{"formula": "LuNiSi3", "space_group": "Cmmm", "property": "the elastic constants, and the bulk, shear and Young's moduli, in HSE06+D3", "method": {"name": "small strains in HSE06, starting from the crystal as relaxed in HSE06+D3", "program": "dft", "run_in": "HSE06+D3", "as_run": ["The DFT code strained the relaxed crystal in HSE06+D3. Its stresses are corrected for a coarse k-mesh by runs of r²SCAN+rVV10. r²SCAN+rVV10 has next to no gap there, so a second coarse mesh checks that correction."], "in_general": "The crystal is relaxed in HSE06, with D3 dispersion if its ground state is in HSE06+D3 or has layers, chains or molecules, and strained slightly along each independent direction, in its magnetic order. Each cell's atoms are relaxed on a coarse k-mesh, and r²SCAN's change of stress on a fine one corrects for that, except in magnetic, correlated or nearly gapless insulators. The moduli are Hill's means at 0 K. The DFT code relaxes the crystal and each strained cell's atoms, and gives the stresses. Our own scripts combine them and fit the constants.", "caveats": ["Those differ slightly, which adds to the error of any difference between the runs, and can by itself fail a check."]}, "notes": ["The DFT code strained the relaxed crystal in HSE06+D3. Its stresses are corrected for a coarse k-mesh by runs of r²SCAN+rVV10. r²SCAN+rVV10 has next to no gap there, so a second coarse mesh checks that correction."], "caution": "Some of these results are doubtful; see the notes after them.", "structure": {"cell": {"a": 3.82, "b": 20.559, "c": 3.814}, "sites": [["Lu", "4i", 0, 0.1693, 0], ["Ni", "4j", 0, 0.3887, 0.5], ["Si", "4i", 0, 0.4437, 0], ["Si", "4j", 0, 0.0564, 0.5], ["Si", "4j", 0, 0.2819, 0.5]], "relaxed_in": "HSE06+D3", "starting_structure": "a calculated one, made by putting other elements into a structure from the Materials Project or the Crystallography Open Database and relaxing it with the learned potential PET-OMat"}, "values": {"bulk_modulus_in_HSE06+D3_in_GPa": 147, "shear_modulus_in_HSE06+D3_in_GPa": 105, "Young's_modulus_in_HSE06+D3_in_GPa": 255}, "notes_on_the_results": {"notes": ["Elastic constants in GPa (atoms relaxed under strains of about 2%, x along a and y in the plane of a and b): C₁₁ = 288, C₁₂ = 88.8, C₁₃ = 61.5, C₂₂ = 360, C₂₃ = 73.1, C₃₃ = 251, C₄₄ = 95.2, C₅₅ = 99.2, C₆₆ = 109.", "A polycrystal, by Hill's mean: bulk modulus 147 GPa, shear modulus 105 GPa, Young's modulus 255 GPa, Poisson's ratio 0.21.", "A strain moves atoms by up to 0.07 Å, so a constant may depend on the strain's size.", "With 160 k-points on the coarse mesh in place of 100, the bulk and shear moduli are 147 and 105 GPa, and single strains' stiffnesses move by up to 1%.", "Held at HSE06+D3's lattice and not its own, and with its atoms relaxed, r²SCAN+rVV10 gives a bulk modulus of 157 GPa and a shear modulus of 104 GPa."], "on_the_method": {"caveats": ["With 160 k-points on the coarse mesh in place of 100, the bulk and shear moduli are 147 and 105 GPa, and single strains' stiffnesses move by up to 1%."]}}, "run_times": {"this_calculation": ["r²SCAN+rVV10 relaxation in a fixed cell for the elastic constants, 7 runs (10 atoms, 15×15×15 k-mesh): from 3.3 min (5 steps) to 7.2 min (7 steps) on 16 vCPUs, summing to 32 min.", "HSE06+D3 relaxation in a fixed cell for the elastic constants, 6 runs (10 atoms, 100 k-points): from 3.3 min (4 steps) to 8.4 min (7 steps) on 16 vCPUs, summing to 37 min.", "r²SCAN+rVV10 single point for the elastic constants, 12 runs (10 atoms): from 11 s (100 k-points) to 21 s (160 k-points) on 4 vCPUs (Intel Xeon), summing to 3.4 min.", "r²SCAN+rVV10 single point for the elastic constants, 6 runs (10 atoms, 15×15×15 k-mesh): 33 to 67 s each on 16 vCPUs, summing to 4.5 min.", "HSE06+D3 single point for the elastic constants, 6 runs (10 atoms, 160 k-points): 2.1 to 4.8 min each on 16 vCPUs, summing to 20 min.", "Together these used 25 vCPU-hours."]}}